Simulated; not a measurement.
{"formula": "Pd(IO3)2", "space_group": "Pbca", "property": "an insulator's gap by self-consistent GW, the same whatever the starting functional", "method": {"name": "QSGW, starting from the crystal as relaxed in r²SCAN+rVV10", "program": "VASP 6.6.1; our DFT code", "as_run": ["QSGW, by VASP on top of our DFT code's G₀W₀, on the structure that r²SCAN+rVV10 relaxed in our DFT code, without spin–orbit coupling or phonons. Starting from HSE06, the levels and orbitals are iterated in both G and the screening."], "by_quantity": ["band gap, least direct gap: QSGW"], "in_general": "Quasiparticle self-consistent GW iterates the levels and orbitals until they reproduce themselves, so it doesn't depend on the starting functional. Its screening lacks the attraction between electrons and holes and is too weak, so its gaps were 0.55 eV wider than measured ones on average over 154 crystals (Großmann and colleagues, 2025). Spin–orbit coupling and phonons, which both narrow gaps, are left out. Our DFT code calculates the first step and VASP the further cycles. Our own scripts extrapolate the first step in plane waves and k-points, add the cycles' change, corrected for their coarse mesh, and interpolate onto denser bands."}, "notes": ["QSGW, by VASP on top of our DFT code's G₀W₀, on the structure that r²SCAN+rVV10 relaxed in our DFT code, without spin–orbit coupling or phonons. Starting from HSE06, the levels and orbitals are iterated in both G and the screening."], "structure": {"cell": {"a": 5.858, "b": 5.947, "c": 14.876}, "sites": [["Pd", "4a", 0, 0, 0], ["I", "8c", 0.0355, 0.076, 0.3482], ["O", "8c", 0.1178, 0.6764, 0.6054], ["O", "8c", 0.1849, -0.0138, 0.4495], ["O", "8c", 0.2429, 0.7216, 0.2853]], "relaxed_in": "r²SCAN+rVV10", "starting_structure": "a measured one from the Crystallography Open Database"}, "values": {"band_gap_by_QSGW_in_eV": 4.07, "least_direct_gap_by_QSGW_in_eV": 4.2}, "notes_on_the_results": {"notes": ["Band gap by QSGW: 4.07 eV, indirect, from the zone-boundary point k = (0.5, 0.5, 0) to a point near k = (0, 0.25, 0). The least direct gap is 4.20 eV, at a point near k = (0, 0.22, 0). Here k is in the reciprocal axes of the conventional cell.", "Between the two edge states HSE06 gives a gap of 2.86 eV, one step of GW from it gives 3.60 and QSGW gives 4.07.", "Spin–orbit coupling narrows r²SCAN's gap by 0.04 eV, which isn't included."], "on_the_method": {"caveats": ["The numerical error is about ±0.14 eV, its largest part from interpolating between the mesh's k-points."], "uncertainty_of_the_calculation": {"band gap": "0.14 eV"}}}, "run_times": {"this_calculation": ["Our DFT code, G₀W₀@HSE06 quasiparticle energies with their ground state (36 atoms, 4 k-points, 1,353 bands, 100 eV screening cutoff): 2.7 min on 16 vCPUs (AMD EPYC).", "Our DFT code, G₀W₀@HSE06 quasiparticle energies with their ground state (36 atoms, 16 k-points, 1,353 bands, 100 eV screening cutoff): 87 s on 60 vCPUs (AMD EPYC).", "Our DFT code, G₀W₀@r²SCAN quasiparticle energies with their ground state, 2 runs (36 atoms, 2 k-points): 80 s (1,353 bands, 100 eV screening cutoff) and 2.2 min (1,442 bands, 105 eV screening cutoff) on 4 vCPUs (Intel Xeon).", "Our DFT code, G₀W₀@r²SCAN quasiparticle energies with their ground state (36 atoms, 2 k-points, 2,670 bands, 165 eV screening cutoff): 71 s on 16 vCPUs (AMD EPYC).", "Our DFT code, G₀W₀@r²SCAN quasiparticle energies with their ground state (36 atoms, 2 k-points, 5,110 bands, 260 eV screening cutoff): 2.6 min on 60 vCPUs (AMD EPYC).", "Our DFT code, r²SCAN+rVV10 single point with band energies (36 atoms, 18 k-points, bands at 5 k-points): 13 s on 16 vCPUs (Intel Xeon).", "Our DFT code, r²SCAN single point (36 atoms, 18 k-points): 19 s on 4 vCPUs (AMD EPYC).", "Our DFT code, r²SCAN single point (36 atoms, 80 k-points): 33 s on 16 vCPUs (Intel Xeon).", "Our DFT code, r²SCAN single point with band energies, 3 runs (36 atoms, 18 k-points): from 10 s (bands at 10 k-points) to 27 s (bands at 50 k-points) on 16 vCPUs, summing to 51 s.", "Our DFT code, r²SCAN+SOC single point with band energies (36 atoms, 18 k-points, with a search for the band edges over many further k-points): 55 s on 16 vCPUs (AMD EPYC)."]}}